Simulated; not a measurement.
{"formula": "BaSr2Np3N8", "space_group": "R3m", "property": "electric field gradients and quadrupole couplings", "method": {"name": "r²SCAN", "program": "dft", "known_error": "In our tests on 74 crystals, none a known magnet or with a U, 83 quadrupole couplings lay typically 10% from the measured ones, but small ones can be far off, and in four salts with nearly degenerate d orbitals Fe's Mössbauer splittings were mostly 1.6 to 3 times too large."}, "notes": ["The gradients are for atoms at rest. Vzz is the tensor's principal value of largest size. A coupling is the size of eQVzz/h, for the isotope's tabulated quadrupole moment Q (Stone, IAEA, INDC(NDS)-0833, 2021). A site's number counts its element's sites in the structure's order.", "Spin–orbit coupling is left out, which can move the gradients at and beside Np. In our tests it moved some heavy elements' by next to nothing, and Bi's in Bi₂Se₃ by over half.", "The remaining notes are on the crystal's structure and ground state.", "A partly filled 5f shell has several states in r²SCAN, and a calculation can end in one that is up to 0.1 eV per atom above the lowest, with another gap and another ranking of the magnetic orders.", "The ground state's moments on neptunium are the spins alone, without the orbital moments that spin–orbit coupling brings. The real moments on neptunium, and their order, may be quite different, or they may vanish.", "r²SCAN puts the filled 5f levels of neptunium too high and the empty ones too low, so the real gap may be much wider than r²SCAN's.", "With spin–orbit coupling a gap in r²SCAN is usually too narrow, so it needn't be nearer the real one than the gap without.", "r²SCAN can choose the wrong magnetic order, or give one to a crystal that really has none."], "caution": "Some of these results are doubtful; see the notes after them.", "structure": {"cell": {"a": 6.977, "c": 17.875}, "sites": [["Ba", "3a", 0, 0, 0], ["Sr", "3a", 0, 0, 0.2306], ["Sr", "3a", 0, 0, 0.6175], ["Np", "9b", 0.167, 0.833, 0.4513], ["N", "3a", 0, 0, 0.3899], ["N", "3a", 0, 0, 0.8435], ["N", "9b", 0.138, 0.862, 0.7267], ["N", "9b", 0.1918, 0.8082, 0.1763]], "relaxed_in": "r²SCAN", "starting_structure": "a calculated one from the Alexandria database"}, "values": {"sites": {"Ba": {"Vzz_1e21_V_per_m2": -4.49, "asymmetry": 0.01, "isotope": "137Ba", "quadrupole_coupling_size_MHz": 25.6, "highest_NQR_line_MHz": 12.8}, "Sr1": {"Vzz_1e21_V_per_m2": 1.61, "asymmetry": 0.01, "isotope": "87Sr", "quadrupole_coupling_size_MHz": 11.9, "highest_NQR_line_MHz": 1.98}, "Sr2": {"Vzz_1e21_V_per_m2": -14.4, "asymmetry": 0.0, "isotope": "87Sr", "quadrupole_coupling_size_MHz": 106, "highest_NQR_line_MHz": 17.7}, "Np": {"Vzz_1e21_V_per_m2": null}, "N1": {"Vzz_1e21_V_per_m2": 0.74, "asymmetry": 0.03, "Vzz_axis": "along c", "isotope": "14N", "quadrupole_coupling_size_MHz": 0.365, "highest_NQR_line_MHz": 0.276}, "N2": {"Vzz_1e21_V_per_m2": 0.153, "asymmetry": 0.16, "Vzz_axis": "along c", "isotope": "14N", "quadrupole_coupling_size_MHz": 0.076, "highest_NQR_line_MHz": 0.06}, "N3": {"Vzz_1e21_V_per_m2": -1.33, "asymmetry": 0.16, "isotope": "14N", "quadrupole_coupling_size_MHz": 0.659, "highest_NQR_line_MHz": 0.521}, "N4": {"Vzz_1e21_V_per_m2": -1.38, "asymmetry": 0.33, "isotope": "14N", "quadrupole_coupling_size_MHz": 0.68, "highest_NQR_line_MHz": 0.567}}}, "ground_state": {"method": "r²SCAN", "program": "dft", "energy_above_hull_meV_per_atom": 22, "magnetic_order": "ferrimagnetic", "kind_of_order_is_decided_in_this_method": false}, "notes_on_the_results": {"notes": ["In 10²¹ V/m², Vzz comes out as −74.8 (asymmetry 0.86) at Np. That isn't given as a value, since the f shell may be partly filled, and this calculation can't be relied on for which of its orbitals are filled.", "By Löwdin's projections, N1's p orbital along the axis of Vzz holds 1.31 electrons, and the two across it 1.30 each on average; N3's p orbital along the axis of Vzz holds 1.35 electrons, and the two across it 1.27 each on average; N4's p orbital along the axis of Vzz holds 1.37 electrons, and the two across it 1.28 each on average. These counts move charge from anions to cations, so they compare only between sites with like neighbours, and to about 0.03 electron. In our tests an imbalance of under 0.2 electron followed the gradient poorly.", "The gradients are those of the magnetic state, whose order, uneven filling of the orbitals or slight distortion can give a site a gradient or an asymmetry that the structure's symmetry forbids. Where it makes a site's atoms differ, the largest is given. Vzz runs from −1.33 to −1.22 at N3 and from −1.38 to −1.27 at N4. An NQR line leaves out the hyperfine field of that order, which would split it.", "Where the asymmetry is near 1, Vzz's sign and axis say little.", "The remaining notes are on the crystal's structure and ground state.", "The magnetic order is undecided, since the lowest states are too close to rank with confidence."]}, "run_times": {"this_property": ["r²SCAN single point with electric field gradients (14 atoms, 196 k-points, spin-polarised): 42 s on 16 vCPUs (AMD EPYC).", "r²SCAN single point (14 atoms, 196 k-points, spin-polarised): 1.9 min on 16 vCPUs (Intel Xeon).", "Together these used 42 vCPU-minutes."]}}